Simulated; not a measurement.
{"formula": "Gd3Ni13B2", "space_group": "P6/mmm", "property": "magnetic ground state among collinear orders", "method": {"name": "r²SCAN", "program": "dft", "known_error": "On metals of V to Ni other than oxides and halides in our tests, it told rightly whether a magnet has a net moment or is an antiferromagnet in 82 of 96, made strong magnets' net moments 14% too large on average, and gave moments to 13 of 22 that have no magnetic order. Its competing phases and elements may have used any of our builds. Put on one zero, their energies agreed within 0.13 meV per atom in nine of ten, but about one magnetic run in fifty ended in another state."}, "notes": ["The moments are spins alone, and a site's is that within a sphere whose radius is about 0.4 of its atom's shortest bond.", "A label such as Gd1 counts that element's sites, in the structure's order.", "The polarisation is averaged over about 0.1 eV.", "Moments that are too large can reverse the polarisation's sign, as they do in iron.", "In our tests r²SCAN made most magnetic metals' net moments too large, a few by over half. A weak moment can be several times too large, and even a large one may not be real."], "caution": "Some of these results are doubtful; see the notes after them.", "structure": {"cell": {"a": 4.931, "c": 10.804}, "sites": [["Gd", "1a", 0, 0, 0], ["Gd", "2e", 0, 0, 0.3275], ["Ni", "3g", 0.5, 0, 0.5], ["Ni", "4h", "1/3", "2/3", 0.3197], ["Ni", "6i", 0.5, 0, 0.1336], ["B", "2c", "1/3", "2/3", 0]], "relaxed_in": "r²SCAN", "starting_structure": "a calculated one from the Open Quantum Materials Database"}, "values": {"magnetic_order": "ferrimagnetic", "kind_of_order_is_decided_in_this_method": true, "net_moment_μB_per_formula_unit": 19.1, "magnetisation_T": 0.98, "site_moments_μB": {"Gd1": 7.04, "Gd2": 7.08, "Ni1": -0.53, "Ni2": -0.33, "Ni3": -0.06}, "spin_polarisation_at_fermi_level_percent": 34, "list_of_orders": [{"order": "the ground state's order (spins opposed in none of the Gd1–Gd2 pairs at 3.54 Å, all of the Gd2–Ni2 pairs at 2.85 Å and all of the Gd1–Ni2 pairs at 4.48 Å)", "energy_meV_per_magnetic_atom": -13.5}, {"order": "spins opposed in all of the Gd1–Gd2 pairs at 3.54 Å, all of the Gd2–Ni2 pairs at 2.85 Å and none of the Gd1–Ni2 pairs at 4.48 Å", "energy_meV_per_magnetic_atom": -9.1}, {"order": "spins opposed in half of the Gd1–Gd2 pairs at 3.54 Å, half of the Gd2–Ni2 pairs at 2.85 Å and all of the Gd1–Ni2 pairs at 4.48 Å", "energy_meV_per_magnetic_atom": -3.9}, {"order": "parallel spins (0.3 μB on Ni)", "energy_meV_per_magnetic_atom": 0}]}, "ground_state": {"method": "r²SCAN", "program": "dft", "energy_above_hull_meV_per_atom": 3}, "notes_on_the_results": {"notes": ["By their coarse meshes of k-points, the list's energies can be several meV off.", "Spins are parallel out to 2.47 Å, and opposed in all of the Gd2–Ni1 pairs at 3.09 Å and in none of the Gd1–Gd2 pairs at 3.54 Å. That leaves out the Ni atoms with smaller moments.", "This is the lowest state found from 15 collinear starts. The list's distances and energies, per magnetic atom, are from rougher runs with fewer k-points, on the structure relaxed from parallel spins. With the full k-points, and relaxed only where that promised a gain, this state lies 17.0 meV per magnetic atom below parallel spins. Relaxing this order promised next to no gain, so its structure is the one to which the parallel start relaxed. The list leaves out further states, from −3.7 up. The atoms that count as magnetic here are all of the Gd and 23% of the Ni."]}}